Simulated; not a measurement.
{"fragment": "HI", "formula": "HI", "covered_by": "(MeCp)*, 3 in the cell, or 1.9 a nm²", "abbreviations": {"MeCp": "methylcyclopentadienyl, C6H7"}, "face": "Rh(111)", "about": "Part of a network of reactions for the thermal atomic layer deposition of Rh on itself. The slab was cut from the crystal at rev-vdW-DF2's lattice (a = 3.811 Å), and is 6.6 Å thick, with its lowest 50% of atoms held. In rev-vdW-DF2's tests of this slab with Cl, CO and an adatom, a finer k-mesh than the energies' moved an energy of adsorption by up to 0.01 eV (0.6%), a wider cell (where the site was the same) by 0.04 eV (2.1%), and more held layers by 0.06 eV (3.0%), where the percentages are of those energies' mean size. The clean slab has no moment in rev-vdW-DF2, but r²SCAN+rVV10 has a magnetic state that is 3 meV an atom lower, which isn't used.", "method": "Plane-wave PAW DFT in our DFT code. rev-vdW-DF2 made the structures and vibrations, from starts that learned potentials proposed, and r²SCAN+rVV10, optB88-vdW and RPBE are single points on those structures. optB88-vdW is close kin to rev-vdW-DF2, so their agreement shows little. RPBE has no dispersion, so it binds large fragments too weakly, to the slab and to each other. A star marks what is adsorbed. Energies are electronic, with no zero-point energy unless they say so. PET-MAD ran with D3 dispersion. The slab is Rh100, with its lowest 50 atoms held, in a cell of 1.57 nm² by 25 Å, with a dipole correction. Its k-mesh is 2×2 shifted for structures and 3×3 for energies, which are extrapolated from a Gaussian smearing of 0.2 eV. Each energy had a search for lower electronic states. rev-vdW-DF2's also tested for a magnet, and the other methods have spin only where it found one. In a bond or a structure the slab's atoms are marked (s) and the layer's (l), and z is from the slab's highest atom under the layer alone. Atoms count as bonded within 1.22 times the sum of their covalent radii plus 0.1 Å, and hollows of different stacking aren't told apart. Wavenumbers are with the slab held still, so by the reduced mass the stretch of a bond to one of its atoms is too low, by up to about half where that atom is much the lighter. The layer is held still too, so the stretch of a heavy atom's bond to one of its light atoms can be several times too low. The layer's copies are spectators, and whatever the equation names is added to them. Every structure has that same count, which stay whole on the slab but are arranged anew, and its energy is taken against the layer alone, as its own search arranged it, which needn't be the lowest way. What is added can squeeze the spectators into the rest of a small cell, which can cost more than on a wide face at this coverage. Only a metal atom that is added, bare or in a complex, may bond to spectators, and not if one of its ligands is their like. Any other bond to one counts as another species, and so as another step. Whether such a layer would form, or last at a process's temperature, isn't tested here.", "the_layer_alone_in_rev-vdW-DF2": {"copies_by_their_bonds": {"C to 1 Rh (×5)": 3}}, "known_errors": ["Against 9 binding energies of H, O and small molecules on Ru, Rh and Ir, derived from measurements, the mean absolute error was 0.33 eV (29% of the mean size) in rev-vdW-DF2, 0.49 (43%) in r²SCAN+rVV10, 0.33 (29%) in optB88-vdW and 0.29 (25%) in RPBE. In rev-vdW-DF2, all of them were too strong. RPBE's error is mostly that of NH₃ and two alkanes, which it binds too weakly or not at all. In rev-vdW-DF2, 7 differences between them of over 0.2 eV (0.61 on average) were 25% off, and 100% had the right sign. So rev-vdW-DF2 missed our pass mark (0.2 eV and 25%, with differences under 50% off and 85% right in sign). Trends between faces are barely tested. No measured case had a halogen, a precursor or a large ligand, or was on Mo or a compound.", "That check is of clean faces. Among spectators only two values were checked, water's binding among O on Ru and CO's barrier to burning among O on Rh (with 0.44 of a layer, against the measured 0.5), and the mean absolute error was 0.18 eV (20% of the mean size) in rev-vdW-DF2, 0.33 (37%) in r²SCAN+rVV10, 0.18 (21%) in optB88-vdW and 0.27 (30%) in RPBE. These are too few for a pass.", "A lower arrangement may exist. A fragment that is no step's reactant has seldom had such a start.", "Of 161 random states and tops on covered faces, a search twice as long from another seed found one lower by over 0.1 eV for 29 (18%), by 1.12 eV at most, and only a higher one for 25. It found one for 1 of the 2 that had none.", "In 14 random cases with no spin in the narrower cells, VASP's r²SCAN+rVV10 gave the saddles' heights over their two ends within 0.008 eV of this program's on average (1.0% of their mean size), and 0.04 eV at worst."], "search": "The learned potential PET-MAD relaxed 73 starts, and then 32 changes to the lowest. Some were set aside, as it broke up (41 starts). Another learned potential relaxed the lowest again. DFT relaxed 4 of the proposed structures.", "reaction": "HI(g) → HI*", "its_energy_eV": {"covered": {"rev-vdW-DF2": -0.73, "r²SCAN+rVV10": -0.87, "optB88-vdW": -0.8, "RPBE": 0.01, "range": "0.88 eV, 146% of their mean size (0.14 eV without RPBE)", "signs": "too near zero to tell"}, "clean": {"rev-vdW-DF2": -0.76, "r²SCAN+rVV10": -0.9, "optB88-vdW": -0.77, "RPBE": -0.15}}, "rise_from_the_clean_face_eV": {"rev-vdW-DF2": 0.03, "r²SCAN+rVV10": 0.03, "optB88-vdW": -0.03, "RPBE": 0.16, "range": "0.19 eV, of values near zero (0.06 eV without RPBE)", "signs": "too near zero to tell"}, "in_rev-vdW-DF2": {"bonded": "H to 1 Rh", "bonded_on_the_clean_face": "I to 1 Rh", "bonds_to_the_slab_Å": {"H2–Rh(s)": [1.68]}, "bader_charge_e": -0.43, "bader_charges_e": {"I1": -0.41, "H2": -0.02}, "work_function_eV": {"the_layer_alone": 3.85, "with_it": 4.63}, "wavenumbers_cm-1": "45 60 62 375 404 1216", "to_the_nearest_spectators_Å": ["I1–H(l) 2.70", "I1–H(l) 2.71", "I1–H(l) 2.86"], "structure_Å": "I1 0.00 0.00 3.74; H2 -0.05 -0.08 1.56; Rh(s) -0.11 -0.13 -0.12; H(l) -1.20 2.04 2.45; H(l) 2.35 -0.37 2.45; H(l) -1.41 -2.14 2.47"}, "notes": ["Some of the clean face's values are from a cell of another width."], "doubts": ["Some of these results are doubtful; see the notes after them."], "notes_on_the_results": {"doubts": ["HI* has no bond to the surface, but a Bader charge of -0.43 e in rev-vdW-DF2. The energy of such a transfer of charge depends on the cell's area, and these functionals tend to overstate it.", "In rev-vdW-DF2 1 of 2 starts of HI* on the clean face didn't stay as they were. The lowest of those became H* + I*, 1.99 eV below the given state, which may be short-lived."]}, "run_times": ["a search for a fragment's layers with the learned potential PET-MAD (191 atoms): 3,828 s on 16 vCPUs (AMD EPYC).", "anneals by molecular dynamics, and relaxations with a learned potential, and not DFT (139 atoms): 109 s on one shared H100.", "relaxations with a learned potential, and not DFT, 2 runs (139 to 141 atoms): 2 s each on one shared H100.", "rev-vdW-DF2 relaxation of a slab in our DFT code, 8 runs (139 to 141 atoms): 261 to 655 s each on 16 vCPUs (AMD EPYC, Intel Xeon).", "a run of our DFT code that needed more memory, 2 runs (139 to 141 atoms): 251 to 1,418 s each on 16 vCPUs (AMD EPYC).", "rev-vdW-DF2 single point on a slab in our DFT code, with a search for lower electronic states, 2 runs (139 to 141 atoms): 474 to 635 s each on 32 vCPUs (AMD EPYC).", "a search for a fragment's poses with the learned potential PET-MAD (102 atoms): 265 s on 16 vCPUs (Intel Xeon).", "a search for a fragment's poses among spectators with the learned potential PET-MAD (141 atoms): 579 s on 16 vCPUs (AMD EPYC).", "rev-vdW-DF2 single point on a slab in our DFT code, with a search for lower electronic states, 3 runs (139 to 141 atoms): 92 to 1,476 s each on 16 vCPUs (AMD EPYC, Intel Xeon).", "r²SCAN+rVV10 single point on a slab in our DFT code, with a search for lower electronic states, 2 runs (139 to 141 atoms): 1,041 to 1,725 s each on 16 vCPUs (Intel Xeon).", "optB88-vdW single point on a slab in our DFT code, with a search for lower electronic states, 2 runs (139 to 141 atoms): 398 to 456 s each on 16 vCPUs (Intel Xeon).", "RPBE single point on a slab in our DFT code, with a search for lower electronic states, 2 runs (139 to 141 atoms): 117 to 219 s each on 16 vCPUs (AMD EPYC, Intel Xeon).", "rev-vdW-DF2 force constants of an adsorbate by finite differences in our DFT code (141 atoms): 499 s on 16 vCPUs (Intel Xeon)."]}